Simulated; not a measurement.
{"material": "amorphous Y₀.₉Si₀.₁O₁.₅₅ on GaN", "family": "amorphous insulators on GaN and silicon carbide", "design": {"channel": "GaN", "host": "Y", "guest": "Si", "share": 0.1, "nitrogen": 0}, "what": "one cell of amorphous Y₀.₉Si₀.₁O₁.₅₅", "formula": "Y36O62Si4", "method": "Quenched from the melt with the learned potential PET-MAD, which also gave the vibrations, and relaxed with its cell in r²SCAN (our DFT code). The gap with vibrations is from one snapshot, so its difference from the gap at rest is noisy. A gap is at Γ. It passes over one filled level for every 20 anions, and up to as many empty ones that are spread over fewer than ten atoms. The optical permittivity is from r²SCAN in VASP.", "check_against_measurements": {"summary": "Barriers for holes were compared with 18 photoemission values from three groups, mostly of simple oxides on GaN. A change of insulator within one group's values was 0.63 eV off, against 1.03 eV for predicting no change, but among the metal oxides alone it was hardly better than predicting no change. Barriers for electrons failed the same check (1.6 eV off, no better than no change), and oxynitrides, the interface's own dipole and the other properties are unchecked.", "properties": {"barrier for holes": {"bar": "missed, with an error in a change of 0.63 eV, where 0.5 was allowed and predicting no change gives 1.03", "least_change_taken_as_resolved": "0.65 eV"}}, "failed": {"barrier for electrons": "an error in a change of 1.63 eV, against a bar of 0.50 and 1.60 for predicting no change"}}, "known_limit": "Against 12 measured cases on GaN and SiC, ten of this method's conduction edges were within about 0.8 eV, as often high as low. MgO's was about 3 eV too low, and that of an oxide of Al and Ti 1.5 eV too high. So a change in the barrier for electrons between insulators was no better than predicting none.", "caveats": ["By our own rule, a cell is partly crystallised if its cations' strongest Bragg peak is over half a perfect crystal's. Glassy ones have 0.15 to 0.4 of it, and some lie between.", "The hybrid's gaps of these glasses can miss those of real films by about 2 eV either way. Silica's is 9.9 eV against a measured 8.9 (Afanas'ev and Stesmans, 2000), and MgO's barriers on GaN are 2.3 eV for holes and 0.1 for electrons, against a measured 1.2 and 2.8 (Supardan and colleagues, 2019)."], "quench_ps": 13.8, "partly_crystallised": false, "density_g_cm3": 4.839, "optical_permittivity_zz": 3.68, "gap_ev": {"r2scan": 4.085, "hse06": 5.083, "dielectric_dependent_pbe0": 6.014, "dielectric_dependent_pbe0_with_vibrations": 5.871}, "cations": {"Si": {"anions_around": 4.0, "median_bond_angstrom": 1.638}, "Y": {"anions_around": 6.583, "median_bond_angstrom": 2.291}}, "largest_force_left_ev_angstrom": 0.031, "structure_from_learned_potential": {"lattice_angstrom": [[11.5, 0.0, 0.0], [0.0, 11.5, 0.0], [0.0, 0.0, 11.5]], "sites_fractional": [["Y", 0.8173, 0.2858, 0.7578], ["O", 0.8674, 0.2711, 0.1064], ["Y", 0.5474, 0.4336, 0.3033], ["O", 0.5627, 0.3058, 0.4419], ["Y", 0.0279, 0.0528, 0.7691], ["O", 0.3672, 0.5668, 0.5566], ["O", 0.8781, 0.141, 0.6357], ["O", 0.18, 0.0853, 0.886], ["O", 0.4214, 0.9482, 0.7587], ["Y", 0.7816, 0.0935, 0.0094], ["Si", 0.9509, 0.2929, 0.9924], ["Y", 0.5246, 0.791, 0.7768], ["O", 0.1229, 0.8297, 0.9484], ["O", 0.1619, 0.5672, 0.9141], ["Y", 0.2871, 0.2123, 0.7743], ["O", 0.027, 0.7345, 0.2119], ["O", 0.1864, 0.6748, 0.4191], ["Y", 0.1485, 0.11, 0.084], ["Y", 0.6967, 0.1946, 0.5077], ["O", 0.5874, 0.5814, 0.461], ["O", 0.3591, 0.4262, 0.3502], ["O", 0.6667, 0.9513, 0.7671], ["Y", 0.2765, 0.9085, 0.8724], ["Y", 0.1987, 0.3319, 0.2857], ["Y", 0.0932, 0.8391, 0.3553], ["O", 0.7301, 0.4582, 0.7535], ["Y", 0.3154, 0.5367, 0.7593], ["Y", 0.5798, 0.8691, 0.1409], ["O", 0.4199, 0.9511, 0.2481], ["O", 0.13, 0.1614, 0.6628], ["O", 0.4547, 0.1971, 0.8762], ["O", 0.1529, 0.8985, 0.7111], ["O", 0.3246, 0.9874, 0.0529], ["O", 0.9159, 0.6122, 0.7305], ["Y", 0.8771, 0.9003, 0.5301], ["Si", 0.4948, 0.6267, 0.559], ["O", 0.7532, 0.764, 0.5233], ["Si", 0.7745, 0.8749, 0.8137], ["Y", 0.8823, 0.4112, 0.3247], ["Y", 0.0179, 0.2437, 0.5276], ["Y", 0.0404, 0.7512, 0.791], ["O", 0.2238, 0.2439, 0.453], ["Y", 0.2587, 0.7615, 0.5922], ["O", 0.4861, 0.5965, 0.2145], ["O", 0.6211, 0.048, 0.0956], ["Y", 0.4971, 0.6079, 0.0312], ["Y", 0.94, 0.0873, 0.2924], ["Y", 0.0387, 0.5841, 0.51], ["Y", 0.7526, 0.5973, 0.6178], ["O", 0.9061, 0.4096, 0.9228], ["O", 0.8539, 0.2372, 0.3946], ["O", 0.204, 0.3717, 0.8134], ["O", 0.0843, 0.2995, 0.0247], ["O", 0.2846, 0.9003, 0.4628], ["O", 0.2119, 0.5134, 0.1623], ["O", 0.2915, 0.7711, 0.1637], ["O", 0.8929, 0.9007, 0.3344], ["O", 0.4076, 0.4809, 0.9245], ["O", 0.2923, 0.2441, 0.1141], ["O", 0.9306, 0.1845, 0.8975], ["O", 0.3378, 0.7277, 0.7777], ["O", 0.079, 0.1954, 0.2435], ["Y", 0.8036, 0.5897, 0.8937], ["Y", 0.4629, 0.1613, 0.0644], ["O", 0.5536, 0.6075, 0.6875], ["Y", 0.4852, 0.9169, 0.4349], ["O", 0.4094, 0.3742, 0.701], ["O", 0.7291, 0.4785, 0.2386], ["Y", 0.3906, 0.3271, 0.5199], ["Y", 0.8992, 0.831, 0.108], ["O", 0.8518, 0.5497, 0.4516], ["O", 0.9366, 0.0282, 0.11], ["O", 0.4655, 0.7674, 0.5577], ["O", 0.9428, 0.6888, 0.9716], ["O", 0.8979, 0.8909, 0.7411], ["O", 0.5932, 0.8219, 0.3261], ["O", 0.7354, 0.7582, 0.1544], ["O", 0.5136, 0.7838, 0.9735], ["O", 0.0574, 0.4212, 0.3942], ["O", 0.805, 0.9149, 0.9452], ["Y", 0.1291, 0.6784, 0.064], ["Y", 0.7039, 0.3718, 0.0755], ["O", 0.6457, 0.5141, 0.9707], ["O", 0.0401, 0.0414, 0.4564], ["O", 0.0181, 0.7791, 0.5296], ["O", 0.547, 0.3128, 0.1495], ["Y", 0.2231, 0.0658, 0.5243], ["O", 0.6019, 0.0381, 0.5252], ["Y", 0.3124, 0.606, 0.2944], ["Y", 0.5375, 0.0853, 0.7139], ["Y", 0.0461, 0.47, 0.7866], ["Si", 0.3041, 0.914, 0.1758], ["O", 0.3779, 0.1482, 0.6124], ["O", 0.6959, 0.2532, 0.9232], ["O", 0.7252, 0.7416, 0.8029], ["O", 0.9623, 0.376, 0.6473], ["Y", 0.7232, 0.6941, 0.3417], ["O", 0.1808, 0.9653, 0.2241], ["O", 0.1448, 0.6042, 0.6728], ["Y", 0.5604, 0.3768, 0.8168], ["Y", 0.2452, 0.4074, 0.0051], ["O", 0.6456, 0.2449, 0.682]]}, "structure_after_r2scan": {"lattice_angstrom": [[11.73, 0.078, 0.072], [0.078, 11.333, -0.438], [0.072, -0.438, 11.129]], "sites_fractional": [["Y", 0.8195, 0.2828, 0.7515], ["O", 0.8645, 0.2755, 0.1086], ["Y", 0.5482, 0.422, 0.3001], ["O", 0.5667, 0.2723, 0.4083], ["Y", 0.0362, 0.0532, 0.745], ["O", 0.3599, 0.5807, 0.5505], ["O", 0.8821, 0.1244, 0.6267], ["O", 0.1854, 0.094, 0.8781], ["O", 0.427, 0.9609, 0.7729], ["Y", 0.7856, 0.0922, 0.9987], ["Si", 0.9507, 0.299, 0.995], ["Y", 0.5197, 0.7942, 0.7851], ["O", 0.1269, 0.8395, 0.9683], ["O", 0.1738, 0.5651, 0.9248], ["Y", 0.2915, 0.2009, 0.749], ["O", 0.0316, 0.7321, 0.2162], ["O", 0.1707, 0.6701, 0.4317], ["Y", 0.1484, 0.1098, 0.0815], ["Y", 0.7016, 0.1841, 0.4908], ["O", 0.5831, 0.5591, 0.4726], ["O", 0.3662, 0.4249, 0.3503], ["O", 0.6712, 0.9647, 0.7944], ["Y", 0.2724, 0.9129, 0.8761], ["Y", 0.1989, 0.349, 0.2827], ["Y", 0.0792, 0.8353, 0.3774], ["O", 0.7313, 0.4611, 0.7497], ["Y", 0.3103, 0.5366, 0.7591], ["Y", 0.6151, 0.8783, 0.1225], ["O", 0.3904, 0.9977, 0.294], ["O", 0.1495, 0.1422, 0.6336], ["O", 0.4535, 0.2107, 0.8659], ["O", 0.146, 0.8862, 0.7221], ["O", 0.3301, 0.9915, 0.0671], ["O", 0.9145, 0.609, 0.7236], ["Y", 0.8317, 0.9042, 0.5257], ["Si", 0.4909, 0.6215, 0.5684], ["O", 0.7267, 0.7562, 0.5103], ["Si", 0.7679, 0.8719, 0.8297], ["Y", 0.8861, 0.3997, 0.3129], ["Y", 0.0338, 0.2434, 0.518], ["Y", 0.0312, 0.757, 0.803], ["O", 0.23, 0.2553, 0.4437], ["Y", 0.2573, 0.7599, 0.6027], ["O", 0.5034, 0.6033, 0.2415], ["O", 0.6256, 0.0683, 0.0948], ["Y", 0.4885, 0.6121, 0.0488], ["Y", 0.9468, 0.083, 0.2876], ["Y", 0.0227, 0.5872, 0.5238], ["Y", 0.748, 0.5968, 0.6127], ["O", 0.8945, 0.4133, 0.9307], ["O", 0.8601, 0.2351, 0.3946], ["O", 0.205, 0.366, 0.8036], ["O", 0.0791, 0.3217, 0.0327], ["O", 0.2843, 0.8783, 0.4647], ["O", 0.24, 0.5258, 0.1684], ["O", 0.3115, 0.7821, 0.1798], ["O", 0.8766, 0.9089, 0.3297], ["O", 0.4068, 0.4882, 0.9212], ["O", 0.2879, 0.2459, 0.1123], ["O", 0.938, 0.1858, 0.893], ["O", 0.3381, 0.7349, 0.7882], ["O", 0.0777, 0.205, 0.2458], ["Y", 0.7951, 0.5964, 0.8972], ["Y", 0.4608, 0.1662, 0.0552], ["O", 0.5345, 0.5953, 0.7029], ["Y", 0.4872, 0.9232, 0.4502], ["O", 0.4067, 0.3701, 0.6843], ["O", 0.7253, 0.4705, 0.2412], ["Y", 0.4031, 0.3042, 0.5017], ["Y", 0.9026, 0.8219, 0.1191], ["O", 0.8475, 0.5362, 0.4548], ["O", 0.9386, 0.0227, 0.0984], ["O", 0.4782, 0.7666, 0.5688], ["O", 0.9479, 0.6842, 0.9658], ["O", 0.8919, 0.899, 0.7709], ["O", 0.5819, 0.838, 0.3062], ["O", 0.7408, 0.7326, 0.1462], ["O", 0.5199, 0.7817, 0.9825], ["O", 0.0523, 0.4203, 0.3994], ["O", 0.7743, 0.8917, 0.9761], ["Y", 0.1547, 0.6906, 0.0778], ["Y", 0.7022, 0.3755, 0.0611], ["O", 0.6375, 0.5207, 0.97], ["O", 0.0529, 0.0375, 0.4397], ["O", 0.9796, 0.7834, 0.5316], ["O", 0.5366, 0.3312, 0.1213], ["Y", 0.2391, 0.0625, 0.449], ["O", 0.6388, 0.0157, 0.5331], ["Y", 0.3243, 0.6149, 0.3237], ["Y", 0.5517, 0.0899, 0.7204], ["Y", 0.0457, 0.4752, 0.804], ["Si", 0.3068, 0.9288, 0.1957], ["O", 0.3996, 0.1196, 0.5733], ["O", 0.7007, 0.2417, 0.9072], ["O", 0.719, 0.7406, 0.7909], ["O", 0.9734, 0.3606, 0.6633], ["Y", 0.6842, 0.677, 0.3255], ["O", 0.1762, 0.9707, 0.236], ["O", 0.1402, 0.6092, 0.6855], ["Y", 0.557, 0.3933, 0.8023], ["Y", 0.2542, 0.4031, 0.0], ["O", 0.6448, 0.2505, 0.6657]]}, "run_times": ["r²SCAN and HSE06 on the channel's crystal in our DFT code (4 atoms): 11 s on 16 vCPUs (Intel Xeon).", "melt, quench and vibrations of the glass with PET-MAD, 6 runs (102 atoms): 940 to 2,115 s each on 4 vCPUs (AMD EPYC, Intel Xeon).", "r²SCAN relaxation of the glass in our DFT code, 6 runs (102 atoms): 167 to 469 s each on 16 vCPUs (AMD EPYC, Intel Xeon).", "levels of the glass in our DFT code, once with HSE06 and twice with dielectric-dependent PBE0, 6 runs (102 atoms): 212 to 444 s each on 16 vCPUs (AMD EPYC, Intel Xeon).", "melt and quench of the insulator on the channel with PET-MAD, 10 runs (279 atoms): 1,203 to 3,308 s each on 16 vCPUs (AMD EPYC).", "r²SCAN relaxation of the stack in our DFT code, 10 runs (369 atoms): 279 to 573 s each on 16 vCPUs (AMD EPYC, Intel Xeon)."]}